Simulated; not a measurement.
{"formula": "BaPd2F11", "space_group": "I4/mcm", "property": "Bader charges", "method": {"name": "r²SCAN, with Bader's analysis of the density", "program": "our DFT code", "known_error": "In our tests on over 100 crystals, our DFT code's and VASP's mean charges of an element differed by 0.01 e in the median, and by about 0.3 e at most, in perchlorates, where our DFT code's match a calculation with all the electrons."}, "notes": ["Sites are numbered by element in the order of the structure's list, and are given only where an element's atoms differ by 0.05 e or more.", "A Bader charge is not an oxidation state: in a salt it's usually smaller, and in an alloy it also counts how the atoms share the space.", "Our own script averages the atoms' charges, and gives any maximum of the density on a bond between two like atoms of a non-metal or metalloid to those atoms.", "Electrons between the atoms, as in an electride, count as an atom's unless the density has a maximum there.", "The remaining notes are on the crystal's structure and ground state.", "Without a U, r²SCAN can turn an insulating oxide or halide with moments into a metal.", "r²SCAN can give a metal moments that are too large, or that the real one lacks, and can choose the wrong order."], "caution": "The crystal's structure or ground state is in some doubt; see the notes after the results.", "values": {"mean_charges_e": {"Ba": 1.81, "Pd": 2.02, "F": -0.53}, "charges_of_unlike_sites_e": {"F1": -0.56, "F2": -0.41, "F3": -0.56}, "mean_basin_volumes_Å3": {"Ba": 24.7, "Pd": 10.0, "F": 15.0}}, "structure": {"cell": {"a": 9.135, "c": 11.12}, "sites": [["Ba", "4a", 0, 0, 0.25], ["Pd", "8h", 0.1538, 0.6538, 0], ["F", "4d", 0, 0.5, 0], ["F", "8h", 0.2956, 0.7956, 0], ["F", "32m", 0.0519, 0.2411, 0.3794]], "relaxed_in": "r²SCAN", "starting_structure": "a calculated one from the Alexandria database"}, "ground_state": {"method": "r²SCAN", "program": "our DFT code", "energy_above_hull_meV_per_atom": 40, "magnetic_order": "ferromagnetic", "kind_of_order_is_decided_in_this_method": false}, "notes_on_the_results": {"notes": ["The basins leave out 10% of the cell, where the density is under 0.001 electrons per bohr³.", "The remaining notes are on the crystal's structure and ground state.", "The magnetic order is undecided, since the lowest states are too close to rank with confidence.", "The ground state's Fermi level lies about 0.1 eV below a gap of about 1.7 eV, with 2 holes between them for every 28 atoms."]}, "run_times": {"this_property": ["Our DFT code, r²SCAN single point with Bader charges (28 atoms, 192 k-points, spin-polarised): 56 s on 16 vCPUs (AMD EPYC)."]}}